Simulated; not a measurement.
{"title": "A matched pair for the selective deposition of SiO₂: Si(NCO)₄, with no inhibitor, on Cu(111) and on SiOCH", "precursor": "Si(NCO)₄ [tetrakis(isocyanato)silane]", "series": ["Selective deposition: each precursor, with no inhibitor, on two surfaces. The first is bare Cu(111), and the second is methylated amorphous SiO₂ (a model of SiOCH), with 2.8 Si–CH₃ and 1.4 OH per nm²"], "method": "Plane-wave PAW DFT, on periodic slabs. Learned potentials quenched any glass and proposed the poses and paths, and r²SCAN+rVV10 refined the lowest, so it gives the structures, bond lengths and charges. The other functionals' energies are single points on those structures, with hybrids only where the slab has a gap. A lower pose or path may exist, and only a few sorts of first reaction were searched.", "known_errors": "Such calculations failed our test of whether they predict a measured selectivity. A kinetic rule, which we fixed beforehand, turned their energies into a call of growth on one surface, on the other, or with no selectivity. It was right for 22 of 50 published cases (44%), where always saying “no selectivity” is right for 25. Of the 25 selective cases it got 6 and had 3 backwards, and it called 9 of the other 25 selective. Where all the functionals agreed it was right for 19 of 38. On 24 further cases it got 11, as does that same guess. This tests the slabs, the energies and that rule together, and says nothing of any one energy's accuracy. The simpler comparisons of rates that are given here weren't tested themselves, and neither they nor the methods' agreement should be read as a forecast of whether or where a film grows. Each surface is one small, ideal patch, which is taken to stay as it is. A rate is that of the most reactive site that was found, however scarce, so a face with few such sites can seem as reactive as one with many. Steps, grain boundaries, dirt, later reactions, the precursor's decomposition in the gas and the growth of nuclei are left out, so a ratio of first steps' rates isn't a film's selectivity. This method's transition states missed our check against measurements: r²SCAN+rVV10 put 18 of 19, mostly of small molecules on silicon and metals, lower against the gas than experiments do, and was off by 0.38 eV on average (76% of their mean size, or 3.7 decades in a rate at 250 °C), and rev-vdW-DF2 by 0.30 eV (59%). A second check judged r²SCAN+rVV10's mean errors by pass marks that we fixed beforehand. Its measurements are mostly of small molecules, and its desorptions mostly of weakly bound ones, near 200 K. The 55 free-energy barriers to desorption from metals were 22% off, mostly too high, which passes, but is no better than guessing one value for all (rev-vdW-DF2 was 30% off, mostly too low, and misses). Without Au and Ag r²SCAN+rVV10's error is 32%, which would miss. The 31 on bare oxides and graphite were 18% off, which passes (rev-vdW-DF2 was 29% off, and misses). The 20 prefactors of desorption were 1.5 decades off, mostly too high, which only just passes, but is no better than guessing one value for all. The 16 free-energy barriers to a first reaction on metals were 26% off, mostly too low, which misses (rev-vdW-DF2 was 26% off, mostly too low, and misses). The 14 free-energy barriers to a layer's decomposition on metals were 51% off, mostly too high, which misses, and is no better than guessing one value for all (rev-vdW-DF2 was 50% off, and misses). The worst was four times too high, in a perfect layer that left its fragments no free site, and 3 more layers gave no value. The 10 chances that a precursor reacts at a collision were 4.2 decades off, too high in 8, which misses, and is no better than guessing one value for all (rev-vdW-DF2 was 4.0 decades off, too high in 8, and misses). About half of those references are our estimates from the dose that saturates a face, whereas the calculation is for its best site. The 12 chances that H₂ or CH₄ reacts at a collision with a metal were 1.6 decades off, too high in 12, which passes (rev-vdW-DF2 was 1.0 decades off, too high in 10, and passes). The 43 full layers' densities were 27% off, which misses. On metals the outcome was right for 42 of 43 molecules that react on heating, and 18 of 27 that leave whole, which misses. Another 5 of its slowest cases hadn't ended. No rate was checked for a precursor of Mo, Ru or Hf, on a native oxide, or for any precursor on a layer. The SiOCH slab may not be in its lowest form. ", "definitions": "Energies are electronic ones, in eV, with no zero-point term. A binding energy, a top and a reaction energy count from the surface and the molecule apart, and are negative where they lie lower. A reaction's top is its highest saddle, or what stands in for one, and its products may lie higher still. Its barrier is that top above the whole molecule's bound state, as it's given. No barrier was searched between that state and the gas or a path's start, so the desorption barrier is taken as the binding's size. A reaction's values are those of the site where its path was followed, and its product may lie lower at another. A table of the fastest reaction's rates takes each method's own fastest at each temperature. A star marks what is bound to the surface, and ·H a molecule or ligand that has taken up a hydrogen.", "rates": {"about": "Rates are by transition-state theory, from each named method's energies on r²SCAN+rVV10's structures, with a value for each temperature. The spread is the range of the methods' logarithms. rev-vdW-DF2 and optB88-vdW are close kin, so their agreement shows little. Gases are ideal, with their translation, rigid rotation, symmetry number and spin. Calculated vibrations are r²SCAN+rVV10's harmonic ones, of the whole molecule and of the surface's light atoms that it engages. A small imaginary one counts as real, and any under 50 cm⁻¹ is raised to that. Estimated vibrations come from a rule of ours, which turns a gas's rigid motions into soft vibrations and is fitted to calculated ones, so their prefactors are only typical ones. On 919 calculated states, most of them outside that fit, it misses the free energy's thermal part by 12% on average (about 13-fold in a rate at 280 °C), and by far more with bulky ligands, so it's shifted to match a like calculated state where there is one. Every site is taken to cover 0.2 nm², to match the calculated one, to ignore its neighbours and to trap each molecule that strikes it while it's empty. Desorption follows from that by detailed balance. “At once” marks a constant over kT/h, about 10¹³ s⁻¹, where this theory fails and no spread is given. A reaction's rate is how fast an unreacted site is converted for good, if that were its only reaction. A product can fall back until its by-product leaves, or until a further step uses it up, which is assumed to take a second. Only the time that a site spends unreacted is counted, so a rate can exceed that step's. The rate includes the wait for a molecule, so it can't exceed the collisions, and methods that all reach that limit may still differ on the barrier. Tunnelling, other conformers and a weakly bound molecule's free gliding are left out, so the spread isn't the whole error. These are single steps on an ideal face, and not rates of growth.", "celsius": [150, 250, 350], "pressures_Pa": {"precursor": 10}}, "surfaces": {"Cu(111)": {"is": "bare Cu(111)", "work_function_eV": {"r²SCAN+rVV10": 4.93}}, "SiOCH": {"is": "methylated amorphous SiO₂ (a model of SiOCH), with 2.8 Si–CH₃ and 1.4 OH per nm²", "note": "This is one patch of 1.5 nm² of one glass, whose sites differ from each other and from other patches'. It has strained small rings, and hollows about 5 Å deep. Its methyls are all on top, where a real low-k film also has them inside, and often pores.", "slab's_band_edges_from_the_vacuum_eV": {"r²SCAN+rVV10": {"highest_filled": -7.73, "lowest_empty": -1.43}, "HSE06-D3(BJ)": {"highest_filled": -8.57, "lowest_empty": -1.24}}}}, "precursor_on_the_clean_surfaces": {"Cu(111)": {"cell": "0.88 nm², 64 atoms before the gas, 4×4 k-points and 540 eV", "whole_molecule": {"held_by": "no bond or hydrogen bond, going by distances", "shortest_distances_Å": {"its N to the face's Cu": 3.08}, "bader_charge_of_the_bound_molecule_e": -0.1, "binding_energy_eV": {"r²SCAN+rVV10": -0.8, "rev-vdW-DF2": -0.54, "optB88-vdW": -0.74, "spread": "0.26 eV (32%)"}, "vibrations": "calculated", "desorption": {"log10_prefactor_per_second_at_250_C": 17.4, "log10_rate_constant_per_second": {"r²SCAN+rVV10": [9.0, 10.7, 11.7], "rev-vdW-DF2": [12.2, "at once", "at once"], "optB88-vdW": [9.7, 11.2, 12.2], "spread": [3.2, null, null]}}}, "fastest_reaction_by_r²SCAN+rVV10_at_250_C": {"equation": "Si(NCO)₄ → Si(NCO)₃* + NCO*", "doubts": ["Some of these results are doubtful; see the notes after them."], "sort": "scission of its Si–NCO bond", "lengths_at_its_top_Å": {"Si–N, parting": 1.81}, "bader_charge_of_the_gas's_atoms_at_its_end_e": -0.8, "barrier_eV": {"r²SCAN+rVV10": 1.08, "rev-vdW-DF2": 1.13, "optB88-vdW": 1.21, "spread": "0.13 eV (12%)"}, "top_eV": {"r²SCAN+rVV10": 0.28, "rev-vdW-DF2": 0.59, "optB88-vdW": 0.46, "spread": "0.31 eV (111%)"}, "reaction_energy_eV": {"r²SCAN+rVV10": -1.02, "rev-vdW-DF2": -0.45, "optB88-vdW": -0.56, "spread": "0.57 eV (56%)"}, "vibrations": "calculated", "log10_prefactor_per_second_at_250_C": 11.4, "notes_on_the_results": {"doubts": ["Its saddle is DFT's version of a proposed path's top, and wasn't joined to the reactants and the product, so a higher one may lie on the way."]}}, "log10_rate_of_the_fastest_reaction_per_site_per_second": {"r²SCAN+rVV10": [-5.7, -5.2, -6.4], "rev-vdW-DF2": [-9.7, -10.3, -11.0], "optB88-vdW": [-8.3, -9.2, -10.0], "spread": [4.0, 5.1, 4.6]}}, "SiOCH": {"cell": "1.45 nm², 109 atoms before the gas, 1×1 k-points and 540 eV", "whole_molecule": {"held_by": "1 hydrogen bond between its O and the face's H", "shortest_distances_Å": {"its O to the face's H": 2.24}, "bader_charge_of_the_bound_molecule_e": -0.02, "binding_energy_eV": {"r²SCAN+rVV10": -0.93, "rev-vdW-DF2": -0.71, "optB88-vdW": -1.06, "HSE06-D3(BJ)": -0.95, "ωB97M-V": -0.98, "spread": "0.35 eV (38%)"}, "vibrations": "calculated", "desorption": {"log10_prefactor_per_second_at_250_C": 19.5, "log10_rate_constant_per_second": {"r²SCAN+rVV10": [9.7, 11.6, 12.8], "rev-vdW-DF2": [12.4, "at once", "at once"], "optB88-vdW": [8.2, 10.3, 11.8], "HSE06-D3(BJ)": [9.5, 11.4, 12.7], "ωB97M-V": [9.1, 11.1, 12.4], "spread": [4.2, null, null]}}}, "fastest_reaction_by_r²SCAN+rVV10_at_250_C": {"equation": "O–H* + Si(NCO)₄ → O–Si(NCO)₃* + HNCO", "sort": "exchange of its NCO with the face's O–H", "lengths_at_its_top_Å": {"O–H, parting": 1.08, "Si–N, parting": 2.07, "H–N, forming": 1.44, "Si–O, forming": 1.76}, "barrier_eV": {"r²SCAN+rVV10": 1.47, "rev-vdW-DF2": 1.3, "optB88-vdW": 1.44, "HSE06-D3(BJ)": 1.42, "ωB97M-V": 1.58, "spread": "0.28 eV (19%)"}, "top_eV": {"r²SCAN+rVV10": 0.54, "rev-vdW-DF2": 0.6, "optB88-vdW": 0.38, "HSE06-D3(BJ)": 0.47, "ωB97M-V": 0.6, "spread": "0.22 eV (41%)"}, "reaction_energy_with_the_by_product_in_the_gas_eV": {"r²SCAN+rVV10": -0.72, "rev-vdW-DF2": -0.66, "optB88-vdW": -0.85, "HSE06-D3(BJ)": -0.8, "ωB97M-V": -0.74, "spread": "0.19 eV (26%)"}, "the_same_with_the_product_settled_to_a_lower_form_which_the_rates_do_not_use_eV": {"r²SCAN+rVV10": -0.85, "rev-vdW-DF2": -0.75, "optB88-vdW": -0.98, "HSE06-D3(BJ)": -0.93, "ωB97M-V": -0.88, "spread": "0.23 eV (27%)"}, "desorption_barrier_of_the_by_product_eV": {"r²SCAN+rVV10": 0.47, "rev-vdW-DF2": 0.42, "optB88-vdW": 0.56, "HSE06-D3(BJ)": 0.48, "ωB97M-V": 0.49, "spread": "0.14 eV (30%)"}, "vibrations": "calculated", "log10_prefactor_per_second_at_250_C": 12.8}, "log10_rate_of_the_fastest_reaction_per_site_per_second": {"r²SCAN+rVV10": [-9.0, -7.8, -7.0], "rev-vdW-DF2": [-9.6, -8.3, -7.4], "optB88-vdW": [-7.1, -6.3, -5.7], "HSE06-D3(BJ)": [-8.1, -7.1, -6.4], "ωB97M-V": [-9.6, -8.3, -7.4], "spread": [2.5, 2.0, 1.7]}, "other_reactions": [{"equation": "Si(NCO)₄ → SiC₄N₄O₄(CH₃)*, with what it took from the face in brackets", "r²SCAN+rVV10": {"top_eV": 1.88, "reaction_energy_eV": -1.2}}]}}, "comparison": {"about": "These are calculated steps on ideal slabs, and no forecast of whether or where a film grows, even where the methods agree. A rule that we built on such steps called 22 of 50 published cases of selective deposition rightly (44%), where always saying “no selectivity” gets 25. What follows comes from the same states as the rates above. The precursor's uptake is how often an empty site gains it for at least a second. Where the bound molecule stays that long, every collision is assumed to count, less any that a calculated saddle before that state turns back. Otherwise it's the collisions times the chance of its likeliest reaction that leaves its central atom there. It has a range where a product can fall back or carry that atom off, or where the whole molecule, if it ignored its neighbours, would fill most sites but leaves within a second, as the further step that uses that state up takes a second or no time. Where r²SCAN+rVV10 has a by-product leave within that second, its calculated exit is the further step, and gives no range.", "log10_of_the_precursor's_uptake_on_Cu(111)_over_that_on_SiOCH": {"r²SCAN+rVV10": [3.3, 2.6, "0.6 to 2.5"], "rev-vdW-DF2": [-0.1, "-2.0 to 0.3", "-3.5 to 0.4"], "optB88-vdW": [-1.2, "-3.0 to -0.5", "-4.3 to -0.3"], "spread": [4.5, 5.6, 4.9]}, "at_250_C": "By r²SCAN+rVV10, on Cu(111) the precursor is taken up by reacting (Si(NCO)₄ → Si(NCO)₃* + NCO*), at about 10^-5 s⁻¹. On Cu(111) part of that reaction's way has no calculated top, so the rate may be too high. On SiOCH the precursor is taken up by reacting (O–H* + Si(NCO)₄ → O–Si(NCO)₃* + HNCO), at about 10^-8 s⁻¹. Its calculated uptake is at least tenfold faster on Cu(111) by r²SCAN+rVV10, but left undecided between the two by rev-vdW-DF2 and optB88-vdW. It's under 10^-4 s⁻¹ on both by all 3 methods."}, "run_times": {"about": "Measured hours of all the calculations that this pair draws on, most of which other records share. A card is a GPU.", "programs": ["dft", "dft", "PET-MAD-S 1.6.0", "simple-dftd3 1.7"], "r²SCAN+rVV10": {"core_hours": 591.4}, "rev-vdW-DF2": {"core_hours": 19.86}, "optB88-vdW": {"core_hours": 12.6}, "HSE06-D3(BJ)": {"core_hours": 16.68}, "ωB97M-V": {"core_hours": 98.15, "card_hours": 0.01}, "searches, and other runs": {"core_hours": 62.69, "card_hours": 0.04}}}